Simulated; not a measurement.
{"formula": "Cu2RuO5", "space_group": "C2/m", "property": "relaxed structure and formation energy", "method": {"name": "r²SCAN", "program": "dft", "known_error": "On oxides and halides in our tests, it missed measured formation enthalpies by 0.07 eV per atom and volumes by 1% on average. Its competing phases and elements may have used one too. Put on one zero, their energies agreed within 0.13 meV per atom in nine of ten, but about one magnetic run in fifty ended in another state."}, "notes": ["The hull is built from a list of measured and predicted phases of these elements, in the same method. Most of those were relaxed by a learned potential and then loosely by DFT, which in a few left the potential's cell as it was.", "In our tests the cohesive energies of 22 transition metals missed by 0.4 eV per atom on average, and a compound carries its elements' errors in proportion.", "A label such as Cu1 counts that element's sites, in the structure's order.", "The formation energy is relative to fcc Cu, hcp Ru and O₂ molecules.", "Our list of phases has no other structure of this formula, so none was compared.", "r²SCAN binds monovalent Cu in oxides too weakly against divalent Cu and the metal, by about 0.1 eV for each Cu atom in our test against measurement. So it makes Cu₂O unstable against CuO and Cu, though the real one is stable.", "Its gap is called direct or indirect in the zone of the magnetic cell, which is twice as large as the crystal's primitive cell and folds its bands.", "The calculation leaves out spin–orbit coupling, which is strong on Ru, and can change or remove the moments, and with them the order and any gap.", "r²SCAN can choose the wrong magnetic order, or give one to a crystal that really has none."], "caution": "Some of these results are doubtful; see the notes after them.", "values": {"formation_energy_eV_per_atom": -0.746, "energy_above_hull_meV_per_atom": 110, "cohesive_energy_eV_per_atom": 4.28, "band_gap_eV": 0.06, "gap_is_direct": false, "least_direct_gap_eV": 0.1, "density_g_per_cm3": 4.85, "volume_Å3_per_atom": 13.18, "magnetic_order": "antiferromagnetic", "kind_of_order_is_decided_in_this_method": true, "net_moment_μB_per_formula_unit": 0.0, "dimensions_of_bonding": 3, "is_polar": false, "nearest_neighbours_Å": {"Ru–O": 1.75, "Cu–O": 1.9}, "neighbours": {"Cu1": "6 O (2 at 1.92, 2 at 1.99 and 2 at 2.35 Å) [CuO₆ octahedron, uneven bonds, angles 79 to 101°]", "Cu2": "5 O at 1.90 to 2.05 Å [CuO₅ trigonal bipyramid]", "Ru": "4 O (2 at 1.75 and 2 at 1.80 Å) [RuO₄ tetrahedron, angles 102 to 117°]", "O1": "4 Cu (1 at 1.91, 2 at 1.92 and 1 at 2.05 Å)", "O2": "1 Ru at 1.75 Å and 1 Cu at 1.90 Å (Ru–O–Cu 158°)", "O3": "1 Ru at 1.75 Å and 2 Cu at 2.35 Å", "O4": "1 Ru at 1.80 Å and 2 Cu at 1.99 and 2.02 Å"}, "shortest_distances_of_other_pairs_Å": {"Cu–Cu": 2.88, "Cu–Ru": 3.27}, "lowest_mixture_of_other_formulas": [{"formula": "CuRu2O6", "space_group": "P4_2/mnm", "share_of_atoms": 0.562, "formation_energy_eV_per_atom": -1.001, "structure_is_by_analogy": true}, {"formula": "Cu3O4", "space_group": "P2_1/c", "share_of_atoms": 0.438, "formation_energy_eV_per_atom": -0.668, "structure_is_by_analogy": true}], "energy_above_that_mixture_meV_per_atom": 110}, "structure": {"cell": {"a": 9.551, "b": 6.343, "c": 8.154, "beta": 121.36}, "sites": [["Cu", "4e", 0.25, 0.25, 0], ["Cu", "4i", 0.0502, 0, 0.1997], ["Ru", "4i", 0.391, 0, 0.6848], ["O", "4i", 0.156, 0, 0.0367], ["O", "4i", 0.2547, 0, 0.4352], ["O", "4i", 0.3033, 0, 0.8266], ["O", "8j", 0.0302, 0.2792, 0.7615]], "relaxed_in": "r²SCAN", "before_relaxation": {"source": "a calculated one from the Open Quantum Materials Database", "space_group": "C2/m", "cell": {"a": 9.419, "b": 6.295, "c": 7.915, "beta": 119.68}, "sites": [["Cu", "4e", 0.25, 0.25, 0], ["Cu", "4i", 0.0548, 0, 0.2028], ["Ru", "4i", 0.3967, 0, 0.6766], ["O", "4i", 0.154, 0, 0.033], ["O", "4i", 0.2677, 0, 0.4204], ["O", "4i", 0.305, 0, 0.8256], ["O", "8j", 0.0342, 0.2746, 0.7489]]}}, "notes_on_the_results": {"notes": ["DFT reaches this structure both by itself and after a learned potential has taken the relaxation's first steps. No distortion of lower symmetry was looked for, except any that an order of spins or orbitals brings, so the crystal may be unstable against one.", "Through its 6 O, Cu1 shares edges with 4 Cu, and corners with 2 Cu (Cu–O–Cu 122°) and 4 Ru. Through its 5 O, Cu2 shares edges with 3 Cu, and corners with 2 Cu (Cu–O–Cu 122°) and 3 Ru. Through its 4 O, Ru shares corners with 7 Cu.", "Against the structure on which the magnetic orders were first compared, the lowest one's relaxation shifts atoms by up to 0.15 Å.", "Without a U, the gap in r²SCAN of a compound with moments on an open d shell can be several times too narrow."]}, "run_times": {"relaxation_and_ground_state": ["The learned potential PET-MAD, first guess at the structure, which DFT may not use (16 atoms): 29 s on 4 vCPUs (Intel Xeon).", "r²SCAN single point, 2 runs (16 atoms, 48 k-points, spin-polarised): 37 to 53 s each on 4 vCPUs (AMD EPYC).", "r²SCAN single point, 19 runs (spin-polarised, light settings): from 27 s (16 atoms, 144 k-points) to 5.4 min (32 atoms, 72 k-points) on 16 vCPUs (AMD EPYC), summing to 39 min.", "r²SCAN relaxation, 4 runs (spin-polarised): from 24 s (16 atoms, 75 k-points, 7 steps) to 1.7 min (32 atoms, 96 k-points, 8 steps) on 16 vCPUs (AMD EPYC), summing to 3.6 min.", "r²SCAN single point (16 atoms, 144 k-points, light settings): 24 s on 4 vCPUs (AMD EPYC).", "r²SCAN single point, 19 runs (spin-polarised): from 11 s (16 atoms, 144 k-points, light settings) to 52 s (32 atoms, 240 k-points) on 16 vCPUs (AMD EPYC), summing to 8.1 min.", "r²SCAN single point with band energies, 2 runs (32 atoms, 240 k-points, spin-polarised): 57 s (bands at 12 k-points) and 2.0 min (bands at 164 k-points) on 16 vCPUs (AMD EPYC).", "Together these used 14 vCPU-hours."]}}